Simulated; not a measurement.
{"formula": "Zr3O3N2", "space_group": "Cmcm", "property": "point defect", "of": {"defect": "F on O's site", "site": ["O", "8f", 0, 0.0436, 0.1156]}, "method": {"name": "r²SCAN supercell at one k-point, searched from several starting structures in PBEsol, corrected for its size, and set against HSE06's band edges", "program": "VASP 6.6.1, with our DFT code for the band edges and the permittivity, and pydefect 0.10.1 for the correction"}, "notes": ["The remaining notes are on the crystal's structure and ground state.", "The gap in r²SCAN is typically 20 to 30% too narrow, by our tests."], "caution": "Some of these results are doubtful; see the notes after them.", "values": {"host_band_gap_eV": 4.08, "stable_charges": [1, -1], "further_charges_may_be_stable": true, "transition_levels": [{"charges": "+1/-1", "above_valence_band_eV": 3.96, "below_conduction_band_eV": 0.12}], "formation_energy_with_fermi_level_at_valence_band_top_eV": {"+1": -2.34, "-1": 5.58}, "formation_energy_with_fermi_level_in_mid_gap_eV": -0.3, "growth_for_these_energies": {"favours_the_defect": "most", "chemical_potentials_from_elements_at_0_K_eV": {"F": -4.61, "O": -4.21}, "in_equilibrium_with": ["the phases into which the crystal would decompose, in its place", "solid Zr₂ON₂ from the Materials Project", "solid ZrN from our own calculations", "solid ZrNF from the Materials Project"]}}, "structure": {"cell": {"a": 4.048, "b": 10.643, "c": 10.646}, "sites": [["Zr", "4c", 0, 0.1909, 0.25], ["Zr", "8f", 0, 0.1434, 0.5577], ["O", "4c", 0, 0.753, 0.25], ["O", "8f", 0, 0.0436, 0.1156], ["N", "8f", 0, 0.2987, 0.0789]], "relaxed_in": "r²SCAN", "starting_structure": "a calculated one from the Materials Project"}, "ground_state": {"method": "r²SCAN", "program": "our DFT code", "energy_above_hull_meV_per_atom": 7, "magnetic_order": "none"}, "notes_on_the_results": {"notes": ["Charges from +1 to −1 were calculated, in a supercell of 80 atoms whose images lie 10.6 Å apart. There, at one mean-value k-point, away from Γ, VASP relaxed 13 defect structures with PBEsol, and then, with r²SCAN, the best at each charge that the defect held. A relaxation stops, often at its first step in the second functional, once it is predicted to gain under 4 meV more in the first or 8 meV in the second, and that gain is counted. One that runs out of steps may have up to 50 meV left. The size correction (after Kumagai and Oba) uses a static permittivity of 13 to 25 by axis. Of two sites it is on the one that is lowest at a charge of +1, by 0.56 eV in PBEsol. Its other charges were started only there, and on another site its levels may differ.", "Aligned by the mean electrostatic potential, HSE06's valence-band top lies 0.53 eV below r²SCAN's, and its conduction-band bottom 0.30 eV above r²SCAN's, whose gap is 3.25 eV with the supercell's settings. Unless it is said below, a deep level stays put while those edges move, so its depth changes by that edge's shift.", "The level (+1/−1) is where those two charges cross, but the charge 0 may be stable between them, since the search for a trapped electron found only one that has at most a quarter of its orbital on any one atom, and whose depth this method can't give. The charge of −1 may not be stable at all, since the state at a charge of 0 may lie lower.", "At a charge of +1, it has 3 Zr at 2.19 to 2.31 Å and 1 O at 2.59 Å, where O had 3 Zr at 2.08 to 2.13 Å and 1 O at 2.63 Å. At a charge of −1, it has 3 Zr at 2.30 to 2.43 Å, where O had 3 Zr at 2.08 to 2.13 Å, and lies 1.1 Å off the site.", "These energies put the crystal 7 meV per atom above its competing phases of other formulas, which is within the functional's error, so it is taken as level with them, which narrows the chemical potentials' range or fixes them.", "These further numbers aren't settled. At a charge of 0 the search for a trapped electron found one that is bound by 0.24 eV, but only 23% of it lies on its leading atom. The distortion that traps the electron costs 0.44 eV, so that its light would peak at 3.40 eV.", "F₂, N₂ and O₂ are taken as no richer than at 1000 K and 1 bar, and all else is at 0 K. With the Fermi level less than 2.34 eV above the valence-band top its energy is below zero, so it would form until it had pushed the Fermi level back.", "Only the nearest neighbours are listed, so longer bonds may be left out. HSE06 often makes so wide a gap too narrow, by a few tenths of an eV or, in the widest, by over 2 eV, so levels may lie further from one edge or both than is given, and one just inside the true gap may be missed. The edges' error also passes into the formation energies of charged states, and of those with a shallow or localised carrier.", "Another form of this crystal is 4 meV per atom lower, so this one may be unstable to a distortion that this supercell can't hold."], "on_the_method": {"known_error": "Twenty donors' levels were 0.15 eV from measured ones on average, but the seven deeper than 0.1 eV were 0.4 off and the worst 1.4; formation energies were 0.5 eV off for Schottky and Frenkel pairs, nearly all in halides, and a like calculation of neutral oxygen vacancies was 0.8 eV off."}}, "run_times": {"this_property": ["Our DFT code, r²SCAN single point (16 atoms, 48 k-points): 5 s on 4 vCPUs (AMD EPYC 9R45).", "Our DFT code, HSE06 single point with band energies (16 atoms, 24 k-points, bands at 2 k-points): 43 s on 16 vCPUs (Intel Xeon).", "Our DFT code, r²SCAN single point with band energies (16 atoms, 96 k-points, bands at 4 k-points): 10 s on 4 vCPUs (AMD EPYC 9R45).", "Our DFT code, r²SCAN DFPT Γ-point phonons, permittivity and Born charges with their ground state (16 atoms, 48 k-points, further k-points of its own for the field's response): 45 s on 16 vCPUs (AMD EPYC).", "pydefect, finite-size charge corrections, 18 runs: 2 to 5 s each on 4 vCPUs (Intel Xeon), summing to 56 s.", "Its runs, timed or not, include those on the perfect crystal, and any on an element, but not those behind its hull of competing phases."]}}